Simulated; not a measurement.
{"formula": "Nb3Mn7FeIn", "space_group": "P3m1", "property": "relaxed structure and formation energy", "method": {"name": "r²SCAN", "program": "dft", "known_error": "On magnetic metals in our tests, it missed measured formation enthalpies by 0.08 eV per atom and volumes by 2% on average. Its competing phases and elements may have used any of our builds. Put on one zero, their energies agreed within 0.13 meV per atom in nine of ten, but about one magnetic run in fifty ended in another state."}, "notes": ["A learned potential took the relaxation's first steps, and DFT finished it. No distortion of lower symmetry was looked for, except any that an order of spins or orbitals brings, so the crystal may be unstable against one.", "In our tests the cohesive energies of 22 transition metals missed by 0.4 eV per atom on average, and a compound carries its elements' errors in proportion.", "The states at the Fermi level are averaged over about 0.1 eV.", "A label such as Nb1 counts that element's sites, in the structure's order.", "Our list of phases has no other structure of this formula, so none was compared.", "r²SCAN puts the magnetic metals Cr, Fe and Co too low in energy beside many of their compounds, so one that has been made can seem unstable, most of all where that element is among its competing phases. In our tests, the formation energies of CoSb, Co₂P, Zr₂Co, HfCo₂, FeGe, FeSi and Cr₃Si lay about 0.1 to 0.2 eV per atom above measured ones, but those of Pt's alloys with Cr or Fe (CrPt₃, FePt, FePt₃ and Fe₃Pt) lay about as far below.", "A non-collinear magnetic order, of which none was calculated, may be lower.", "r²SCAN can give a metal moments that are too large, or that the real one lacks, and can choose the wrong order.", "r²SCAN's large moments on Mn made several metals' volumes over 5% too large in our tests."], "caution": "Some of these results are doubtful; see the notes after them.", "structure": {"cell": {"a": 4.98, "c": 8.062}, "sites": [["Nb", "1a", 0, 0, 0], ["Nb", "1a", 0, 0, 0.3539], ["Nb", "1b", "1/3", "2/3", 0.4915], ["Mn", "1c", "2/3", "1/3", 0.9179], ["Mn", "3d", 0.4981, 0.5019, 0.1831], ["Mn", "3d", 0.8373, 0.1627, 0.6629], ["Fe", "1c", "2/3", "1/3", 0.4233], ["In", "1b", "1/3", "2/3", 0.8651]], "relaxed_in": "r²SCAN", "before_relaxation": {"source": "a calculated one, made by putting other elements into a structure from the Materials Project or the Crystallography Open Database and relaxing it with the learned potential PET-OMat", "space_group": "P3m1", "cell": {"a": 4.789, "c": 8}, "sites": [["Nb", "1a", 0, 0, 0], ["Nb", "1a", 0, 0, 0.3713], ["Nb", "1b", "1/3", "2/3", 0.5046], ["Mn", "1c", "2/3", "1/3", 0.937], ["Mn", "3d", 0.4946, 0.5054, 0.1886], ["Mn", "3d", 0.8374, 0.1626, 0.6821], ["Fe", "1c", "2/3", "1/3", 0.4292], ["In", "1b", "1/3", "2/3", 0.8723]]}}, "values": {"formation_energy_eV_per_atom": -0.015, "energy_above_hull_meV_per_atom": 51, "cohesive_energy_eV_per_atom": 4.09, "band_gap_eV": 0.0, "states_at_fermi_level_per_eV_per_atom": 0.79, "unenhanced_sommerfeld_coefficient_mJ_per_K2_per_mol_of_atoms": 1.86, "density_g_per_cm3": 8.0, "volume_Å3_per_atom": 14.43, "magnetic_order": "antiferromagnetic", "kind_of_order_is_decided_in_this_method": true, "net_moment_μB_per_formula_unit": 0.0, "dimensions_of_bonding": 3, "is_polar": true, "nearest_neighbours_Å": {"Mn–Fe": 2.42, "Mn–Mn": 2.43, "Nb–Mn": 2.85, "Nb–Nb": 2.85, "Mn–In": 2.91}, "neighbours": {"Nb1": "1 Nb at 2.85 Å, 12 Mn (6 at 2.89, 3 at 2.95 and 3 at 3.06 Å) and 3 In at 3.07 Å", "Nb2": "9 Mn (6 at 2.85 and 3 at 2.86 Å), 4 Nb (1 at 2.85 and 3 at 3.08 Å) and 3 Fe at 2.93 Å", "Nb3": "9 Mn (6 at 2.85 and 3 at 2.86 Å), 3 Fe at 2.93 Å, 1 In at 3.01 Å and 3 Nb at 3.08 Å", "Mn1": "6 Mn (3 at 2.53 and 3 at 2.59 Å), 3 In at 2.91 Å and 3 Nb at 2.95 Å [icosahedron]", "Mn2": "1 Fe at 2.42 Å, 5 Mn (2 at 2.46, 2 at 2.52 and 1 at 2.59 Å), 5 Nb (2 at 2.85, 1 at 2.86 and 2 at 2.89 Å) and 1 In at 2.93 Å [icosahedron]", "Mn3": "1 Fe at 2.43 Å, 5 Mn (2 at 2.43, 1 at 2.53 and 2 at 2.55 Å), 4 Nb (2 at 2.85, 1 at 2.86 and 1 at 3.06 Å) and 2 In at 2.98 Å [icosahedron]", "Fe": "6 Mn (3 at 2.42 and 3 at 2.43 Å) and 6 Nb at 2.93 Å [icosahedron]", "In": "12 Mn (3 at 2.91, 3 at 2.93 and 6 at 2.98 Å) and 4 Nb (1 at 3.01 and 3 at 3.07 Å)"}, "lowest_mixture_of_other_formulas": [{"formula": "NbMn2", "space_group": "P6_3/mmc", "share_of_atoms": 0.438, "formation_energy_eV_per_atom": -0.055, "structure_is_from": "the Materials Project"}, {"formula": "Mn2NbIn", "space_group": "Fm-3m", "share_of_atoms": 0.333, "formation_energy_eV_per_atom": -0.091, "structure_is_by_analogy": true}, {"formula": "NbMnFe4", "space_group": "F-43m", "share_of_atoms": 0.125, "formation_energy_eV_per_atom": -0.086, "structure_is_from": "Alexandria"}, {"formula": "Mn", "share_of_atoms": 0.104}], "energy_above_that_mixture_meV_per_atom": 51}, "notes_on_the_results": {"notes": ["The hull is built from a list of measured and predicted phases of these elements, in the same method. Most of those were relaxed by a learned potential and then loosely by DFT, which in a few left the potential's cell as it was. Where a further search of such a phase's structure and magnetic order ended lower and lowers the hull, that result counts.", "The formation energy is relative to bcc Nb, antiferromagnetic δ-Mn (lower in r²SCAN than its usual form), ferromagnetic bcc Fe and tetragonal In.", "In its magnetic order, a distortion strains the crystal by up to 0.9% and shifts atoms by up to 0.04 Å, which is averaged out in the structure that is given."]}, "run_times": {"relaxation_and_ground_state": ["The learned potential PET-OMat, first guess at the structure, which DFT may not use (12 atoms): 11 s on 4 vCPUs (AMD EPYC).", "r²SCAN single point, 2 runs (12 atoms, spin-polarised): 2.0 min (288 k-points, light settings) and 2.9 min (75 k-points) on 4 vCPUs (AMD EPYC).", "r²SCAN single point, 2 runs (12 atoms, 288 k-points, spin-polarised, light settings): 74 s to 5.5 min each on 16 vCPUs (AMD EPYC).", "r²SCAN relaxation, 7 runs (spin-polarised): from 40 s (12 atoms, 288 k-points, 9 steps) to 3.2 min (24 atoms, 135 k-points, 8 steps) on 16 vCPUs (AMD EPYC), summing to 12 min.", "r²SCAN single point, 14 runs (12 atoms, 288 k-points, spin-polarised, light settings): 28 to 97 s each on 4 vCPUs (AMD EPYC), summing to 10 min.", "r²SCAN single point, 44 runs (spin-polarised): from 17 s (24 atoms, 144 k-points, light settings) to 1.7 min (24 atoms, 240 k-points) on 16 vCPUs (AMD EPYC), summing to 25 min.", "r²SCAN single point with band energies (24 atoms, 240 k-points, bands at 204 k-points, spin-polarised): 2.9 min on 16 vCPUs (AMD EPYC).", "Together these used 13 vCPU-hours."]}}